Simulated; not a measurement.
{"formula": "CsRbAuH3", "space_group": "P6_3/mmc", "property": "band gap", "method": {"name": "HSE06, without phonons or spin–orbit coupling, but for the values that name the coupling", "program": "dft", "known_error": "In our tests on 150 semiconductors to which it gave 1 to 4 eV, HSE06 missed the measured gap by 0.3 eV on average, and was up to about 1 eV too narrow in ionic ones."}, "notes": ["HSE06's band edges were sought on its k-mesh, at points where the ground state's bands lie at or near their edges, and where its own levels pointed to a narrower gap. So a place that symmetry doesn't fix is usually taken from those bands, and is only rough.", "The change that spin–orbit coupling makes to the gap is from HSE06 made self-consistent with it.", "Coordinates of k are in the reciprocal axes of the conventional cell."], "values": {"band_gap_eV": 2.98, "gap_type": "indirect", "valence_top_at": "K", "conduction_bottom_at": "near k = (0, 0, 0.35)", "least_direct_gap_eV": 3.34, "least_direct_gap_at": "near k = (0, 0, 0.33)", "band_gap_with_spin_orbit_eV": 2.96, "least_direct_gap_with_spin_orbit_eV": 3.27}, "structure": {"cell": {"a": 6.742, "c": 7.355}, "sites": [["Cs", "2c", "1/3", "2/3", 0.25], ["Rb", "2a", 0, 0, 0], ["Au", "2d", "1/3", "2/3", 0.75], ["H", "6h", 0.814, 0.628, 0.25]], "relaxed_in": "r²SCAN", "starting_structure": "a calculated one from the Alexandria database"}, "ground_state": {"method": "r²SCAN", "program": "dft", "energy_above_hull_meV_per_atom": 42, "band_gap_eV": 2.39, "band_gap_with_spin_orbit_eV": 2.36, "magnetic_order": "none"}, "run_times": {"this_property": ["HSE06 single point with band energies, 2 runs (12 atoms): 9 s (48 k-points, bands at 5 k-points) and 11 s (3×3×3 k-mesh, bands at 1 k-point) on 16 vCPUs.", "HSE06+SOC single point with band energies (12 atoms, 3×3×3 k-mesh, bands at 1 k-point): 27 s on 16 vCPUs (AMD EPYC).", "Together these used 13 vCPU-minutes."]}}